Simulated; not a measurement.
{"film": "amorphous In–Ga–Zn oxide (In:Ga:Zn = 10:1:1)", "defect": "a proton", "series": "Protons in whole cells of amorphous In–Ga–Zn oxides, from film to film", "method": "Plane-wave PAW DFT in our DFT code, at the one k-point (¼, ¼, ¼) and at the film's own fixed lattice. r²SCAN found the structures, with the middle of a smooth cutoff at 330 eV in the searches and then at 540 eV. HSE06, DD-PBE0 and HISS are single points at those structures, at 510 eV. DD-PBE0 has 1/ε∞ = 0.25 of exact exchange, by the film's calculated ε∞, and HISS is a double range-separated hybrid. An even number of electrons was relaxed without spin, and then tested for a lower magnetic state in r²SCAN, but not in the hybrids. \"HSE06, relaxed\" has each structure converged again in HSE06. The search alone was at the k-point (½, ½, ½). A site is named by the metals about its O in the perfect film. The proton was relaxed from three starts on every O, and from more on the lower ones, with no anneal of the film. The hydride was relaxed in holes throughout the cell, and again about the lowest. A minimum or a hop wasn't kept if its atoms that move over 0.5 Å are 20 or more, and form a chain across the cell, and so join their own images. A glass can relax for good when it's disturbed. So at low or limiting minima the defect was undone and the film relaxed, and any gain of over 0.05 eV was added back there, and at each minimum that is nearer to that film than to the first. That test can miss a gain, so a low site may still owe some of its depth to one. It can also find a gain that a form hadn't taken, which puts that form too high. At −1, H was also searched throughout the cell as a hydroxyl beside two electrons that metals trap, mostly by drawing two metals together as the O between them made way. That search was at (¼, ¼, ¼), and passed over any form whose undoing left the glass itself lower. Each such form has its own correction for images. It had no hops, so how fast it arises is unknown. The table's energies are r²SCAN single points at 540 eV on the search's structures. An O's lowest minimum may also be one that the search for hops came upon, and the low sites were searched hardest. The cell's lowest were relaxed again at 540 eV. A linear fit of ours, of the hybrids' energies to interatomic distances, then picked any further minima of charge +1 that a hybrid might put under the lowest, and up to three of those were converged too. One was passed over if it lay in another relaxed film, or if its own or a neighbour's undoing showed a gain in r²SCAN, or by that fit one of over half its depth in a hybrid. No value is the fit's. A formation energy has the Fermi level at the same method's conduction edge, with the atoms at rest, counts O from ½O₂ and H from ½H₂, and has Kumagai and Oba's correction for a charge's images, as the mean over the cell's converged structures at that charge. The level is the Fermi level at which the lowest forms that were found at the two charges tie, wherever they lie in the cell. It's counted from that edge, so one in the gap is negative. Lengths, charges and harmonic wavenumbers are r²SCAN's. In, Ga and Zn count as bonded to O within 2.65, 2.35 and 2.5 Å, and to H within 2.45, 2.2 and 2.25. A bond to O is broken or made if it passes that by 0.15 Å on both sides.", "film's_making": "The film is modelled by 7 cubic, periodic and stoichiometric cells of 177 atoms, with no surface and no hydrogen of their own. A learned potential cooled each from a melt, at 30 K/ps from 1,900 to 700 K, at no pressure. Most compositions were cooled more slowly, but those like this one then tend to crystallise. 1 more of this film's cells was dropped for beginning to crystallise. r²SCAN relaxed the cells to zero pressure, though a cube keeps a shear stress of about 1 GPa, and aged them: it put a vacancy (neutral, and +2) or a proton at each O, or a hydride beside each metal atom, relaxed, undid that and relaxed again, and kept any form that was over 0.04 eV lower with no O–O or metal–metal bond. A wider search can still find lower ones. A sputtered or ALD film isn't made so, and its structure may differ.", "known_errors": "In six cells of different compositions, r²SCAN's search for the proton went on with more starts at every O and about 70% more hops, which lowered the lowest site in one, by 0.06 eV. An anneal by a learned potential, of 32 ps at up to 900 K, then led to a deeper site in two, by 0.12 and 0.18 eV (9 and 15% of the long-range barrier), or in all six, by up to 0.5, if changes that span the cell count. None of those cells was of lowered density. Some of a site's depth in a hybrid may be a gain of the film's that r²SCAN lacks. The remaining tests were of defects at single sites in such films. Forms in five compositions were relaxed again in cells eight times as large, in r²SCAN at the lower cutoff and with no new search. Some bare vacancies then gave their electrons to the band, and fell by 0.4 to 1.5 eV (30% of r²SCAN's gap or more), so the small cell can hold forms that a film wouldn't. They were all three neutral ones whose filled level lay within 0.3 eV of the conduction edge, three of 13 from there to 0.7, and seven of nine at +1 within 0.6, but none of 13 deeper forms. With electrons kept at the defect, 39 levels moved by 0.05 eV (root mean square; 4% of that gap), and 81 formation energies by 0.06, but 20 others, in which more than five atoms move over 0.5 Å, by 0.18 (15%). At the same structures, 16 r²SCAN levels differed in VASP by 0.04 eV, and 40 formation energies by 0.07 (root mean squares; 3 and 5% of the gap). From each method's conduction edge, 29 levels lay on average 0.57 eV higher in r²SCAN than in the RPA with G₀W₀'s edge, and 0.40 higher in HSE06 (19 and 14% of G₀W₀'s gap). DD-PBE0's and HISS's differed from the RPA's by 2 and 5% of it (root mean squares), though their gaps are 17% wider. Those tests were made before the hydroxyl was searched at −1. With about twice the starts its energy stayed within 0.05 eV at 17 of 24 sites, fell at six, by up to 0.3 eV (about 25% of r²SCAN's gap), and rose at one, by 0.4. A site then also starts from the whole cell's other minima, which lowered about one in eight, by a median of 0.3 eV and up to 1.2. Others may be missed by as much. In cells eight times as large, 20 forms with two electrons trapped beside one H were relaxed again too. Five of the nine whose filled level lay over r²SCAN's conduction edge or within 0.3 eV of it gave them to the band, but none of 11 deeper ones. With their electrons kept, their levels moved by 0.05 eV (root mean square; 3% of r²SCAN's gap). With the hydroxyl, 13 r²SCAN levels differed in VASP by 0.02 eV (2% of the gap), and 11 lay on average 0.57 eV over the RPA's, HSE06's 0.36 over, DD-PBE0's 0.04 under and HISS's 0.06 over (19, 12, 1 and 2% of G₀W₀'s gap). The correction for images puts its whole charge at the H, which by a model of two point charges lowers its level by about 0.02 eV.", "lab_check": "We found no measured thermodynamic level or formation energy of this defect in an amorphous film, so those and their trends with composition are unchecked. r²SCAN and HSE06 make H a shallow donor in crystalline ZnO, In₂O₃ and β-Ga₂O₃, as H or muonium is observed to be, while DD-PBE0 and HISS put its (+1/−1) level 0.3 eV under β-Ga₂O₃'s conduction edge. In dense amorphous InGaZnO₄ each method makes the lowest H⁺ stabler than the lowest H⁻ up to the conduction edge, in all eight cells, and in HSE06 no neutral atom was stable at any of 58 sites, as measured carriers and muons imply. A hydroxyl beside two trapped electrons, which was searched after that check, is stabler than the cell's lowest H⁺ at the edge in one of them in DD-PBE0 and HISS, and in none in r²SCAN or HSE06. With no bar set, H⁻'s filled level there (at the 50 or so sites where it stood out from the valence band) was on average 27% shallower in HSE06 than a measured state that grows with H but may be OH's, and 3 to 6% deeper in HISS and DD-PBE0. Five of hydrogen's harmonic wavenumbers in crystalline ZnO and In₂O₃ were 5.3% from measured ones in r²SCAN (root mean square, with the stretches' anharmonicity taken out), which just misses our bar of 5%. HSE06's gap of amorphous InGaZnO₄ is 21% under measured ones, and DD-PBE0's and HISS's are 8 to 9% over.", "cell": {"name": "cell 4", "atoms": "In60 Ga6 Zn6 O105", "side_Å": 13.36, "film's_density_g/cm³": 6.57, "defects_per_cm³": "4e+20"}, "table_in_r²SCAN": {"columns": "the O and its metals; and at its lowest minimum, H's distances to that O and to the next in Å, the furthest move of an atom of the film in Å, and the energy. Energies are in eV, over the table's lowest.", "rows": ["72 In4 0.994 1.68 0.4 1.31", "73 In3 0.973 2.46 0.7 0.87", "74 In4 1.018 1.53 0.8 0.89", "75 In3Zn 0.985 1.96 0.5 1.55", "76 In4 1.007 1.59 0.8 1.01", "77 In3 1.068 1.40 1.1 0.48", "78 In4 0.981 1.87 0.4 0.56", "79 In3 0.996 1.81 0.3 0.81", "80 In4 1.025 1.55 0.4 0.78", "81 In4 0.989 1.81 0.5 1.56", "82 In4 0.994 1.65 0.6 1.35", "83 In3 0.969 2.51 0.7 0.17", "84 In2Ga 0.982 1.96 0.3 0.97", "85 In4 0.973 2.03 0.8 1.09", "86 In3 0.993 1.70 0.5 0.44", "87 InGaZn 0.984 2.08 0.3 1.03", "88 In3Ga 0.971 2.42 0.8 1.33", "89 In3Zn 0.982 1.99 0.6 1.49", "90 In4 1.003 1.68 0.5 1.26", "91 In4 0.981 1.88 0.6 0.99", "92 In4 0.967 2.53 1.0 1.29", "93 In4 0.987 1.94 0.3 1.21", "94 In2GaZn 0.972 1.96 0.4 1.41", "95 In3Zn 1.018 1.61 1.1 1.24", "96 In3Zn 0.974 1.91 0.7 1.40", "97 In3 0.974 2.02 2.8 0.00", "98 In2Ga 0.973 2.44 0.4 1.03", "99 In3 0.986 2.09 0.3 0.90", "100 In4 1.034 1.52 0.7 1.00", "101 In4 0.991 1.88 0.8 1.23", "102 In3Zn 1.001 1.69 0.6 1.35", "103 In2Ga 1.049 1.48 0.5 0.93", "104 In4 1.005 1.68 0.7 1.06", "105 In4 0.983 2.10 0.6 0.76", "106 In3 0.969 2.19 0.2 0.79", "107 In3Zn 0.968 2.50 0.4 1.06", "108 In3Zn 0.972 2.30 0.5 1.33", "109 In2Zn 0.969 2.54 0.3 0.68", "110 In3 0.984 1.77 0.5 0.88", "111 In4 0.966 2.13 0.4 1.72", "112 In2Ga 0.974 2.35 0.2 1.33", "113 In3Ga 0.978 2.08 0.7 0.68", "114 In2Ga 0.963 2.47 0.3 0.94", "115 In4 1.024 1.55 0.5 1.30", "116 In4 0.986 1.81 0.3 0.63", "117 In3 1.003 1.80 0.6 0.72", "118 In2Ga 0.999 1.82 0.9 1.14", "119 In4 1.044 1.54 0.5 1.05", "120 In3Ga 1.004 1.70 0.3 1.94", "121 In3 1.002 1.63 0.3 0.14", "122 In3Zn 0.989 1.96 0.6 1.26", "123 In4 1.011 1.65 0.4 1.02", "124 In3 0.979 2.00 0.2 0.65", "125 In2Zn2 0.998 1.62 0.8 1.42", "126 In4 0.985 1.88 0.5 1.12", "127 In3Zn 0.986 1.90 1.1 1.06", "128 In4 1.000 1.76 0.7 1.16", "129 InGa2 0.990 1.74 0.4 1.04", "130 In2Ga 0.995 1.77 0.5 0.84", "131 In4 1.013 1.65 0.5 1.47", "132 In2Ga 0.988 1.96 0.3 0.61", "133 In4 0.991 1.68 0.8 0.83", "134 In3Zn 1.032 1.49 0.5 1.23", "135 In3Zn 0.985 1.71 0.4 1.62", "136 InGaZn 0.973 1.92 0.5 1.36", "137 In2Ga 1.007 1.73 0.8 0.84", "138 In3Ga 1.034 1.48 0.6 1.19", "139 In3Zn 0.974 2.05 0.7 1.20", "140 In4 0.993 1.80 0.7 1.34", "141 In4 0.973 2.10 0.9 1.40", "142 In3 0.973 2.21 0.7 0.79", "143 In4 1.034 1.53 1.1 0.94", "144 In3Zn 1.031 1.56 0.5 0.92", "145 In2GaZn 1.003 1.69 0.6 1.04", "146 In4 1.044 1.46 0.5 1.08", "147 In2GaZn 0.973 2.30 0.6 2.12", "148 In3 1.018 1.58 0.2 1.05", "149 In3 0.973 1.99 0.2 1.00", "150 In3Zn 1.049 1.48 0.4 1.47", "151 In2Zn 0.985 1.95 0.6 0.50", "152 In3Ga 0.972 2.28 0.8 1.59", "153 In4 1.041 1.46 0.4 1.10", "154 In2Ga 0.998 1.72 0.8 0.60", "155 In3 0.989 1.87 0.6 0.65", "156 In4 1.011 1.58 0.6 1.00", "158 In3Zn 0.992 1.73 0.6 1.20", "159 In4 0.968 2.16 1.8 0.80", "160 In4 0.976 2.23 1.2 1.10", "161 In2Ga 1.005 1.59 0.6 0.77", "162 In3 0.974 2.20 0.3 0.81", "163 In3Zn 1.001 1.80 1.1 1.19", "164 In4 1.040 1.51 0.7 1.62", "165 In4 0.969 2.30 0.9 1.27", "166 In4 0.984 2.09 0.7 1.53", "167 In2Ga 0.991 1.79 0.3 0.62", "168 In2Zn 1.003 1.65 1.8 0.97", "169 In3 0.980 2.25 0.4 0.50", "170 In3 0.984 1.74 2.0 0.17", "171 In4 1.000 1.68 0.4 0.77", "172 In4 1.007 1.53 0.6 1.00", "173 In3 1.010 1.64 0.3 1.03", "174 In3 0.973 2.69 0.6 1.12", "175 In4 0.995 1.72 0.5 1.65", "176 In4 1.020 1.56 1.2 0.86"], "mean_eV": 1.04, "standard_deviation_eV": 0.37, "mean_by_metals_eV": {"In3": "0.66 at 21 sites", "In2Zn": "0.71 at 3 sites", "In2Ga": "0.88 at 12 sites", "In4": "1.13 at 40 sites", "In3Zn": "1.29 at 16 sites", "In3Ga": "1.35 at 5 sites", "In2GaZn": "1.52 at 3 sites"}}, "O_on_which_no_minimum_was_kept": {"In2Ga": 1}, "cell's_gap_eV": {"r²SCAN": 1.03, "HSE06": 2.08, "DD-PBE0": 2.76, "HISS": 2.98, "HSE06, relaxed": 2.14}, "lowest_at_charge_+1": [{"site": "O 97 (In3)", "its_metals_in_the_perfect_film_(and_how_many_O_each_has)": "In at 2.08 Å (5 O), In at 2.10 Å (5 O), In at 2.17 Å (5 O)", "hydrogen_is": "a hydroxyl", "hydrogen": [{"nearest_O_Å": 0.974, "next_O_Å": 2.02, "between_those_O_Å": 2.83, "nearest_O's_metals": "In at 2.21 Å (6 O), In at 2.27 Å (6 O), In at 2.34 Å (6 O)", "Bader_charge_e": 0.59}], "H's_wavenumbers_cm⁻¹": [3569, 954, 658], "film's_change": {"furthest_move": "O by 2.80 Å", "move_over_0.5_Å": "8 O and 2 In", "bonds_broken": "4 In–O and 1 Zn–O", "bonds_made": "9 In–O"}, "atoms_within_3.5_Å_xyz": "H 0.00 0.00 0.00; O 0.18 -0.64 -0.71; O 0.88 0.79 1.63; In 1.88 0.28 -1.79; O -2.04 0.92 -1.46; O 1.05 2.27 -1.13; In 1.92 -0.97 1.89; In -1.23 -0.77 -2.47; In -0.48 -2.84 -0.26; O 1.43 -2.65 0.56; Zn -0.58 0.79 2.92; In 1.53 2.61 0.90; O 3.10 -0.63 -0.04; O -2.33 -2.00 -0.81; O -2.37 0.45 2.07; In -3.19 -0.14 0.04; In -1.10 2.80 -1.29; O -1.11 3.10 0.79; O 0.43 0.10 -3.43", "formation_energy_eV": {"r²SCAN": -1.79, "HSE06": -1.57, "DD-PBE0": -1.27, "HISS": -1.22, "HSE06, relaxed": -1.54}, "notes": ["This site came from another search of the cell, and was added once this one had ended. No hop from it or form at −1 about it was tried here, so the long-range barrier and D hold only once it's in equilibrium with the other sites. The lowest way out of it that a search at a single site found was 1.46 eV high in r²SCAN.", "With this form undone and the film converged, the film gains 0.07 eV in r²SCAN, 0.00 eV in HSE06, 0.00 eV in DD-PBE0 and −0.02 eV in HISS. Only a gain in the search's r²SCAN is added back.", "Here or in a minimum beside it the film itself has relaxed for good, for which 0.08 eV, from the search, was added to every method's energy."]}, {"site": "O 121 (In3)", "its_metals_in_the_perfect_film_(and_how_many_O_each_has)": "In at 2.04 Å (5 O), In at 2.14 Å (5 O), In at 2.17 Å (6 O)", "hydrogen_is": "a hydroxyl", "hydrogen": [{"nearest_O_Å": 1.002, "next_O_Å": 1.63, "between_those_O_Å": 2.62, "nearest_O's_metals": "In at 2.12 Å (6 O), In at 2.27 Å (5 O), In at 2.31 Å (6 O)", "Bader_charge_e": 0.63}], "H's_wavenumbers_cm⁻¹": [2976, 1103, 1062], "film's_change": {"furthest_move": "O by 0.31 Å"}, "atoms_within_3.5_Å_xyz": "H 0.00 0.00 0.00; O 0.26 0.31 0.92; O -0.24 -0.75 -1.43; O -1.77 1.86 -0.44; In -0.70 2.11 1.51; In 2.53 0.41 1.01; In -1.15 -2.49 -0.56; In -1.08 0.80 -2.50; O 2.54 -1.34 -0.19; In -0.11 -1.23 2.60; O 0.06 -2.74 1.13; In 1.74 -1.15 -2.18; O -2.96 -1.37 -0.07; O 2.38 2.47 0.65", "formation_energy_eV": {"r²SCAN": -1.66, "HSE06": -1.52, "DD-PBE0": -1.23, "HISS": -1.2, "HSE06, relaxed": -1.49}}, {"site": "O 170 (In3)", "its_metals_in_the_perfect_film_(and_how_many_O_each_has)": "In at 2.08 Å (5 O), In at 2.14 Å (6 O), In at 2.25 Å (6 O)", "hydrogen_is": "a hydroxyl", "hydrogen": [{"nearest_O_Å": 0.984, "next_O_Å": 1.75, "between_those_O_Å": 2.63, "nearest_O's_metals": "In at 2.07 Å (6 O), In at 2.26 Å (6 O)", "Bader_charge_e": 0.61}], "H's_wavenumbers_cm⁻¹": [3333, 1089, 747], "film's_change": {"furthest_move": "O by 1.98 Å", "move_over_0.5_Å": "5 O and 2 In", "bonds_broken": "4 In–O", "bonds_made": "3 In–O"}, "atoms_within_3.5_Å_xyz": "H 0.00 0.00 0.00; O 0.29 -0.12 0.93; O 0.29 -0.36 -1.69; Ga 2.00 -0.56 -1.10; In -1.09 0.46 2.36; O -2.55 0.86 0.58; In 1.99 1.12 1.77; O 2.82 0.78 -0.15; In -2.87 -0.73 -0.78; O -1.83 -2.32 -1.38; O -2.20 0.75 -2.31; In 0.10 1.33 -3.02; O -0.48 2.88 -1.79; In -2.28 2.38 -0.96; O 1.22 3.02 1.09", "formation_energy_eV": {"r²SCAN": -1.62, "HSE06": -1.61, "DD-PBE0": -1.32, "HISS": -1.39, "HSE06, relaxed": -1.57}}], "lowest_H⁻_at_charge_−1,_from_151_starts": [{"hydrogen_is": "H on metal", "hydrogen": [{"nearest_O_Å": 2.816, "its_metals": "In at 1.76 Å (4 O), In at 2.18 Å (5 O)", "Bader_charge_e": -0.39}], "H's_wavenumbers_cm⁻¹": [1618, 749, 610], "film's_change": {"furthest_move": "O by 1.33 Å", "move_over_0.5_Å": "3 O and 1 In", "bonds_broken": "2 In–O", "bonds_made": "3 In–O"}, "atoms_within_3.5_Å_xyz": "H 0.00 0.00 0.00; In -1.31 0.34 1.13; In 1.82 0.97 0.71; O 0.02 -0.50 -2.77; O 0.98 2.68 0.01; O 2.28 -1.03 1.42; O -0.93 -1.58 2.25; O 2.60 0.52 -1.22; Ga 1.73 -0.71 -2.25; O -2.77 0.78 -0.59; O 0.76 0.86 2.74; O 0.18 -3.07 -0.13; O -1.59 2.29 1.80", "formation_energy_eV": {"r²SCAN": 0.97, "HSE06": 0.69, "DD-PBE0": 0.38, "HISS": 0.09, "HSE06, relaxed": 0.65}}, {"hydrogen_is": "H on metal", "hydrogen": [{"nearest_O_Å": 2.48, "its_metals": "In at 1.85 Å (5 O), In at 1.97 Å (4 O)", "Bader_charge_e": -0.41}], "H's_wavenumbers_cm⁻¹": [1450, 1089, 527], "film's_change": {"furthest_move": "O by 0.72 Å", "move_over_0.5_Å": "1 O"}, "atoms_within_3.5_Å_xyz": "H 0.00 0.00 0.00; In 1.26 1.01 0.89; In 0.84 -0.85 -1.57; O 2.11 0.77 -1.05; O -0.44 -2.34 -0.83; O -2.40 -0.05 -1.30; O -1.91 1.73 1.01; O 0.38 0.86 2.84; In -2.43 -1.99 -0.30; O -2.32 -1.26 1.73; O 2.57 -0.85 1.69; O 0.64 3.14 0.41; In -1.65 0.45 2.89; Ga -3.02 1.41 -0.44", "formation_energy_eV": {"r²SCAN": 1.13, "HSE06": 1.03, "DD-PBE0": 0.73, "HISS": 0.66, "HSE06, relaxed": 0.99}}], "level_(+1/−1)_with_H⁻_alone_at_−1,_from_the_conduction_edge_eV": {"r²SCAN": 1.38, "HSE06": 1.15, "DD-PBE0": 0.85, "HISS": 0.74, "HSE06, relaxed": 1.11}, "methods_agree_on_its_sign": true, "lowest_hydroxyls_beside_two_trapped_electrons_at_charge_−1,_from_385_starts": [{"hydrogen_is": "a hydroxyl", "hydrogen": [{"nearest_O_Å": 1.024, "next_O_Å": 1.5, "between_those_O_Å": 2.5, "nearest_O's_metals": "Ga at 1.85 Å (4 O), In at 2.23 Å (4 O)", "Bader_charge_e": 0.64}], "trapped_electrons": {"of_the_highest_filled_level": "In with 3 O has 24% (and gains 0.73 e), In with 4 O has 13% (and gains 0.31 e)", "closest_of_those_metals": "In–In at 2.82 Å, against 3.40 in the perfect film"}, "H's_wavenumbers_cm⁻¹": [2547, 1274, 1055], "film's_change": {"furthest_move": "O by 1.48 Å", "move_over_0.5_Å": "2 O and 1 In", "bonds_broken": "3 In–O"}, "atoms_within_3.5_Å_xyz": "H 0.00 0.00 0.00; O 0.49 -0.86 0.26; O -0.31 1.40 -0.42; Ga 2.16 -0.55 0.99; In 1.58 1.35 -1.46; In -0.94 -2.30 1.17; O 2.49 1.20 0.50; O -1.92 -2.30 -0.71; O 1.07 -0.18 -2.88; In -1.23 2.74 1.22; In -1.57 2.36 -1.78; In -0.98 -0.48 3.32", "formation_energy_eV": {"r²SCAN": 0.45, "HSE06": 0.27, "DD-PBE0": -0.03, "HISS": 0.02, "HSE06, relaxed": 0.21}}, {"hydrogen_is": "a hydroxyl", "hydrogen": [{"nearest_O_Å": 0.98, "next_O_Å": 2.09, "between_those_O_Å": 3.01, "nearest_O's_metals": "Zn at 2.16 Å (4 O), In at 2.31 Å (6 O), In at 2.34 Å (6 O)", "Bader_charge_e": 0.58}], "trapped_electrons": {"of_the_highest_filled_level": "In with 4 O has 22% (and gains 0.70 e), In with 5 O has 10% (and gains 0.28 e)", "closest_of_those_metals": "In–In at 2.75 Å, against 3.00 in the perfect film"}, "H's_wavenumbers_cm⁻¹": [3489, 1051, 770], "film's_change": {"furthest_move": "O by 1.31 Å", "move_over_0.5_Å": "3 O and 1 In", "bonds_broken": "2 In–O", "bonds_made": "2 In–O"}, "atoms_within_3.5_Å_xyz": "H 0.00 0.00 0.00; O -0.61 -0.26 -0.72; O 1.49 1.14 0.92; Zn -2.40 -0.66 0.43; In -0.44 1.79 -1.78; O 1.75 -1.87 0.33; In -0.10 -2.54 -0.57; O -2.11 0.95 1.35; In 0.11 2.49 1.60; O -1.80 -2.46 0.62; O -0.73 3.04 -0.14; O 1.58 1.76 -2.11; In 2.67 -0.27 1.97; O 1.08 -2.13 -2.43; In 2.83 -1.44 -1.40; In 2.89 1.84 -0.56", "formation_energy_eV": {"r²SCAN": 0.69, "HSE06": 0.64, "DD-PBE0": 0.34, "HISS": 0.52, "HSE06, relaxed": 0.57}, "notes": ["Here, in r²SCAN, the highest filled level lies over the conduction edge or within 0.3 eV of it, so in a larger cell the band may take its electrons."]}, {"hydrogen_is": "a hydroxyl", "hydrogen": [{"nearest_O_Å": 0.985, "next_O_Å": 1.67, "between_those_O_Å": 2.62, "nearest_O's_metals": "In at 2.19 Å (6 O), In at 2.26 Å (6 O)", "Bader_charge_e": 0.6}], "trapped_electrons": {"of_the_highest_filled_level": "In with 3 O has 25% (and gains 0.80 e), Zn with 3 O has 13% (and gains 0.23 e)", "closest_of_those_metals": "In–Zn at 2.83 Å, against 3.44 in the perfect film"}, "H's_wavenumbers_cm⁻¹": [3274, 1136, 891], "film's_change": {"furthest_move": "O by 2.81 Å", "move_over_0.5_Å": "1 O", "bonds_broken": "2 In–O and 1 Zn–O", "bonds_made": "2 In–O"}, "atoms_within_3.5_Å_xyz": "H 0.00 0.00 0.00; O 0.76 -0.62 0.12; O -1.31 0.79 -0.67; In 2.32 0.37 -1.05; In -0.90 -0.33 -2.46; In -2.68 -0.14 0.64; In 0.01 -2.74 0.31; O 1.52 2.37 -0.29; O -1.93 -2.07 -0.22; O 0.92 0.67 -2.61; In -0.61 2.78 -0.58; O -1.88 0.54 2.65; Zn 0.01 1.00 3.19; O 1.94 -2.66 1.17", "formation_energy_eV": {"r²SCAN": 0.72, "HSE06": 0.56, "DD-PBE0": 0.26, "HISS": 0.34, "HSE06, relaxed": 0.52}, "notes": ["Here, in r²SCAN, the highest filled level lies over the conduction edge or within 0.3 eV of it, so in a larger cell the band may take its electrons.", "The film doesn't go back once this form is undone, but in r²SCAN stays 1.84 eV over where it began, which could hide a gain of its own."]}], "that_level_with_the_lower_of_H⁻_and_a_hydroxyl_beside_two_trapped_electrons_eV": {"r²SCAN": 1.12, "HSE06": 0.94, "DD-PBE0": 0.64, "HISS": 0.71, "HSE06, relaxed": 0.89}, "methods_agree_on_that_one's_sign": true, "notes": ["The defect was undone at 71 minima of charge +1, and gains of up to 0.08 eV were added back at 1 of all 283."], "run_times": ["rough r²SCAN relaxations of a search, in our DFT code, 49 runs (178 atoms): 159 to 580 s each on 8 vCPUs (AMD EPYC).", "rough r²SCAN relaxations of a search, in our DFT code, 31 runs (177 to 178 atoms): 9 to 59 s each on one H200.", "r²SCAN single points at the search's sites, with the search for lower states, in our DFT code, 5 runs (178 atoms): 36 to 126 s each on one H200.", "rough r²SCAN relaxations of a search, in our DFT code (178 atoms): 14 s on one H100.", "r²SCAN single points at the search's sites, with the search for lower states, in our DFT code (178 atoms): 14 s on one H100.", "r²SCAN relaxation and single point, in our DFT code, 9 runs (177 to 178 atoms): 12 to 22 s each on one H200.", "single points in HSE06, DD-PBE0, HISS, with the search for lower states, in our DFT code, 17 runs (177 to 178 atoms): 40 to 64 s each on one H200.", "HSE06 relaxation and single point, in our DFT code, 9 runs (177 to 178 atoms): 24 to 30 s each on one H200.", "single points in r²SCAN, HSE06, DD-PBE0, HISS, with the search for lower states, in our DFT code (177 atoms): 141 s on one H200.", "single points in HSE06, with the search for lower states, in our DFT code (177 atoms): 43 s on one H200.", "the whole cell's rough r²SCAN force constants, by finite differences, in our DFT code, 13 runs (178 atoms): 149 to 200 s each on one H200.", "r²SCAN saddle search and single point, in our DFT code, 8 runs (178 atoms): 14 to 22 s each on one H200.", "HSE06 saddle search and single point, in our DFT code, 8 runs (178 atoms): 30 to 44 s each on one H200.", "the molecule H₂ in each method, in our DFT code (2 atoms): 65 s on one H200.", "r²SCAN saddle search and single point, in our DFT code, 8 runs (178 atoms): 227 to 369 s each on 8 vCPUs (AMD EPYC, Intel Xeon).", "single points in HSE06, DD-PBE0, HISS, with the search for lower states, in our DFT code, 13 runs (177 to 178 atoms): 43 to 72 s each on one H100.", "HSE06 saddle search and single point, in our DFT code, 7 runs (178 atoms): 34 to 74 s each on one H100.", "the whole cell's rough r²SCAN force constants, by finite differences, in our DFT code, 9 runs (178 atoms): 159 to 208 s each on one H100.", "r²SCAN relaxation and single point, in our DFT code, 2 runs (177 to 178 atoms): 14 to 17 s each on one H100.", "HSE06 relaxation and single point, in our DFT code, 4 runs (178 atoms): 29 to 38 s each on one H100.", "r²SCAN force constants by finite differences, in our DFT code, 7 runs (178 atoms): 12 to 21 s each on one H200.", "r²SCAN force constants by finite differences, in our DFT code (178 atoms): 23 s on one H100.", "rough r²SCAN relaxations of a search, in our DFT code, 102 runs (177 to 178 atoms): 150 to 4,121 s each on 4 vCPUs (AMD EPYC, Intel Xeon).", "r²SCAN relaxation and single point, in our DFT code, 4 runs (177 to 178 atoms): 197 to 340 s each on 8 vCPUs (AMD EPYC, Intel Xeon).", "r²SCAN force constants by finite differences, in our DFT code, 3 runs (178 atoms): 400 to 449 s each on 8 vCPUs (AMD EPYC, Intel Xeon)."]}